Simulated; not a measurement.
{"formula": "La2Pt2In", "space_group": "P4/mbm", "property": "Bader charges", "method": {"name": "r²SCAN, with Bader's analysis of the density", "program": "our DFT code", "known_error": "In our tests on over 100 crystals, our DFT code's and VASP's mean charges of an element differed by 0.01 e in the median, and by about 0.3 e at most, in perchlorates, where our DFT code's match a calculation with all the electrons."}, "notes": ["A Bader charge is not an oxidation state: in a salt it's usually smaller, and in an alloy it also counts how the atoms share the space.", "Our own script averages the atoms' charges, and gives any maximum of the density on a bond between two like atoms of a non-metal or metalloid to those atoms.", "Electrons between the atoms, as in an electride, count as an atom's unless the density has a maximum there.", "The values leave out spin–orbit coupling."], "caution": "The crystal's structure or ground state is in some doubt; see the notes after the results.", "values": {"mean_charges_e": {"La": 1.52, "Pt": -1.41, "In": -0.23}, "mean_basin_volumes_Å3": {"La": 21.2, "Pt": 27.0, "In": 27.5}}, "structure": {"cell": {"a": 7.94, "c": 3.931}, "sites": [["La", "4g", 0.1738, 0.6738, 0], ["Pt", "4h", 0.3698, 0.8698, 0.5], ["In", "2b", 0, 0, 0.5]], "relaxed_in": "r²SCAN", "starting_structure": "a calculated one from the Alexandria database"}, "ground_state": {"method": "r²SCAN", "program": "our DFT code", "energy_above_hull_meV_per_atom": 10, "magnetic_order": "none"}, "notes_on_the_results": {"notes": ["The remaining notes are on the crystal's structure and ground state.", "Learned potentials relaxed some other structures of this formula and put them higher, and DFT didn't calculate them, so one may still be lower."]}, "run_times": {"this_property": ["Our DFT code, r²SCAN single point with Bader charges (10 atoms, 350 k-points): 34 s on 4 vCPUs (AMD EPYC)."]}}